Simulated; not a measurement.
{"film": "amorphous In–Ga oxide (In:Ga = 1:2)", "defect": "one H in an oxygen vacancy", "method": "Plane-wave PAW DFT in VASP 6.6.1, with the potentials In_d, Ga_d_GW, Zn, O and H, at 450 eV, in a periodic amorphous cell of about 72 metal atoms, made self-consistent at the one k-point (¼, ¼, ¼). Each run begins with a rough one in PBEsol, which in a charged cell gives a BRMIX warning, as it starts from neutral atoms. Every run is a single point at a structure that r²SCAN relaxed in our DFT code, in a cell that a learned potential had quenched. A defect's structure is a minimum from a search about one site. It needn't be the lowest there, nor its charge the stable one. The cell has one defect for about 100 O, and a uniform background cancels any charge. Its O are matched to the perfect film's by the least movement, which also names any vacant site, and a distance from the defect is from the nearest of that site and its H. r²SCAN and LAK are meta-GGAs, and HSE06 is a screened hybrid. A shift is a core electron's binding energy, as XPS sees it, less its element's mean in the perfect cell. An initial-state shift has no hole, and is that of the depth of r²SCAN's 1s level, for the metals too. A shift with the hole comes from the cost in total energy of taking an electron from one atom's O 1s, In 3d, Ga 2p or Zn 2p shell and out of the cell, while the valence electrons relax, without spin, and the atoms and the other core electrons are held. That cost less the 1s level's depth is set against its mean over eight O, or two atoms of that metal, drawn at random from the perfect cell, and the difference is added to the initial-state shift. A defect's cell is aligned with the perfect one on the levels of the half of the atoms that lie furthest from the defect. The atoms described are any hydroxyl's O, the nearest metal to any H on metal and, where electrons are trapped, the nearby metal or pair of metals whose spheres gain most s electrons in r²SCAN. Beside an H, those must also match the metals that hold the electrons in our DFT code. If that leaves no O or no metal, the most changed one is added, which is that within 4 Å whose 1s level the defect moves most, up or down. In, Ga and Zn count as bonded to O within 2.65, 2.35 and 2.5 Å, and to H within 2.45, 2.2 and 2.25, and H to O within 1.3.", "film's_making": "The film is modelled by 8 cubic, periodic and stoichiometric cells of 180 atoms, with no surface and no hydrogen of their own. A learned potential cooled each from a melt, at 10 K/ps from 1,900 to 700 K, at no pressure. r²SCAN relaxed the cells to zero pressure, though a cube keeps a shear stress of about 1 GPa, and aged them: it put a vacancy (neutral, and +2) or a proton at each O, or a hydride beside each metal atom, relaxed, undid that and relaxed again, and kept any form that was over 0.04 eV lower with no O–O or metal–metal bond. A wider search can still find lower ones. A sputtered or ALD film isn't made so, and its structure may differ.", "known_errors": "An initial-state shift can have the wrong sign beside a defect: in our first 450 or so defects, r²SCAN's hole added 0.4 to 1.0 eV at a hydroxyl, and took 0.3 to 1.0 eV from a metal with trapped electrons, 0.2 ± 0.1 from a hydride's metal and 0.1 ± 0.2 from an O beside a vacancy. Beside a charged defect that was alone, with no free carriers, the shifts would be roughly 0.2 eV higher for each positive charge and lower for each negative one, which can be 100% of them, and that isn't added. The few drawn atoms leave the zero of the shifts with a hole unsure by about 0.04 eV, or 8% of a shift of 0.5 eV. In five defects' cells, a cutoff of 600 eV or four k-points moved r²SCAN's shifts by at most 0.01 eV, or 2% of their mean size. Between gases, such shifts were within about 5% of those of PySCF with all electrons, though each metal had only two or three gases. No larger cell was tried, and no second code has repeated a film.", "lab_check": "Against hydroxyls' measured O 1s shifts in eight crystalline hydroxides and oxyhydroxides, r²SCAN's were 14% (0.16 eV) off on average, mostly too small, which passes our bar of 25%. LAK's and HSE06's were 12% off. In amorphous InGaZnO₄, ZnGa₂O₄ and ZnAl₂O₄, seven separations of O 1s from a metal's line, less the same in that metal's own oxide, were 92% (0.23 eV) off in r²SCAN, which misses that bar, though the sources themselves scatter by 0.1 to 0.3 eV. The shifts of metal–metal bonds in GaSe and InSe had the right sign and were 33% too small, but are too few for a test. No shift at a vacancy or a hydride was checked.", "series": "XPS shifts: single H atoms in oxygen vacancies in amorphous In–Ga oxide (In:Ga = 1:2)", "cell": {"name": "cell 7, site 89", "atoms_with_no_defect": "In24 Ga48 O108", "side_Å": 13.11, "film's_density_g/cm³": 5.82}, "charge": "−1", "hydrogen_is": "H on metal", "metals_about_the_vacant_site_in_the_perfect_film": "Ga3", "atoms_within_4_Å_of_the_defect_or_described_below,_by_their_numbers_in_this_cell,_xyz_in_Å": "the vacant site: 0.00 -0.06 -0.17; H 179: 0.00 0.00 0.00; Ga 70: 1.59 0.04 -0.16; Ga 41: -1.62 0.92 0.73; O 114: -2.36 -0.78 0.42; O 162: -0.49 1.30 2.14; O 100: 2.05 -1.75 -0.08; O 119: 1.93 1.23 -1.48; O 125: -1.80 1.89 -0.87; Ga 44: -2.22 -1.63 -1.25; O 131: 2.57 0.77 1.26; O 143: -1.73 -0.35 -2.56; O 108: -0.16 -1.90 2.30; In 9: 0.37 -3.00 0.66; In 23: 0.80 -0.25 3.08; O 73: 1.05 -1.11 -3.00; O 76: -1.09 -3.07 -0.87; In 6: 1.33 0.99 -3.47; Ga 65: -2.89 1.11 -2.19; O 139: -3.29 1.61 1.34; O 173: 0.28 3.79 -1.01; In 1: -4.25 -2.30 -2.57", "about_this_form": ["Its H is bonded as at charge +1, and metals nearby trap the two further electrons. Except in Ga-rich films with no In, such forms nearly always lie over their site's form at +1 in HSE06, even with the Fermi level at the conduction edge.", "The film doesn't go back once this defect is undone, so its changes include a lasting rearrangement."], "atoms": [{"line": "O 1s of atom 114", "is": "the most changed O within 4 Å", "neighbours_(and_how_many_O_each_metal_has)": "Ga at 1.88 Å (3 O), Ga at 1.88 Å (4 O), Ga at 1.92 Å (4 O)", "from_the_defect_Å": 2.52, "in_the_perfect_film": "Ga at 1.84 Å (4 O), Ga at 1.89 Å (5 O), Ga at 2.11 Å (5 O)", "moved_from_there_Å": 0.18, "initial-state_shift_in_r²SCAN_eV": 0.61, "of_which_the_change_from_the_perfect_film_eV": 0.84, "shift_with_the_hole_eV": {"r²SCAN": 0.52, "LAK": 0.51, "HSE06": 0.53}}, {"line": "Ga 2p of atom 70", "is": "the nearest metal to an H on metal", "neighbours": "O at 1.81, 1.85 and 1.87 Å; H at 1.59 Å; nearest metal In at 3.35 Å", "from_the_defect_Å": 1.59, "in_the_perfect_film": "O at 1.82, 1.83, 1.86 and 1.86 Å; nearest metal Ga at 3.13 Å", "moved_from_there_Å": 0.27, "initial-state_shift_in_r²SCAN_eV": 0.01, "of_which_the_change_from_the_perfect_film_eV": 0.2, "shift_with_the_hole_eV": {"r²SCAN": -0.18, "LAK": -0.18, "HSE06": -0.17}}, {"line": "In 3d of atom 1", "is": "a metal with a share of the trapped electrons", "neighbours": "O at 2.08, 2.12 and 2.17 Å; nearest metal Ga at 2.51 Å", "from_the_defect_Å": 5.37, "in_the_perfect_film": "O at 2.11, 2.11, 2.11, 2.18 and 2.24 Å; nearest metal Ga at 2.97 Å", "moved_from_there_Å": 0.3, "s_electrons_gained_in_r²SCAN": 0.2, "initial-state_shift_in_r²SCAN_eV": 0.29, "of_which_the_change_from_the_perfect_film_eV": -0.26, "shift_with_the_hole_eV": {"r²SCAN": -0.11, "LAK": -0.1, "HSE06": -0.12}}, {"line": "Ga 2p of atom 44", "is": "a metal with a share of the trapped electrons", "neighbours": "O at 1.87, 1.88 and 1.90 Å; nearest metal In at 2.51 Å", "from_the_defect_Å": 2.92, "in_the_perfect_film": "O at 1.84, 1.85, 1.91, 2.03 and 2.11 Å; nearest metal Ga at 2.87 Å", "moved_from_there_Å": 1.32, "s_electrons_gained_in_r²SCAN": 0.12, "initial-state_shift_in_r²SCAN_eV": 0.38, "of_which_the_change_from_the_perfect_film_eV": 0.29, "shift_with_the_hole_eV": {"r²SCAN": -0.07, "LAK": -0.09, "HSE06": -0.07}}], "other_atoms_within_4_Å": {"columns": "the atom (and its neighbours), its distance from the defect in Å, its initial-state shift in r²SCAN, and the change in that from the perfect film, in eV", "rows": ["Ga 41 (4 O and 1 H, was 5 O) 2.00 0.47 0.60", "O 162 (InGa2) 2.55 0.27 0.24", "O 100 (InGa2) 2.66 0.01 0.00", "O 119 (InGa2) 2.67 -0.27 -0.23", "O 125 (Ga3) 2.74 0.43 0.23", "O 131 (InGa2) 2.96 0.19 0.02", "O 143 (InGa2, was In2Ga2) 2.96 0.29 -0.61", "O 108 (In3) 2.99 -0.43 -0.13", "In 9 (5 O) 3.08 -0.01 0.04", "In 23 (5 O) 3.19 0.15 -0.10", "O 73 (In2Ga, was InGa2) 3.20 -0.15 -0.36", "O 76 (InGa2) 3.28 0.43 0.26", "In 6 (6 O, was 5 O) 3.70 0.09 -0.31", "Ga 65 (4 O) 3.71 0.23 -0.15", "O 139 (Ga3) 3.90 0.23 0.24", "O 173 (InGa2) 3.93 -0.20 -0.15"]}, "initial-state_shifts_in_r²SCAN_of_the_cell's_107_O": {"mean_change_from_the_perfect_film_of_the_12_within_4_Å_eV": 0.03, "greatest_eV": {"here": 1.11, "at_the_same_sites_in_the_perfect_film": 1.1}, "number_over_+0.8_eV": {"here": 3, "at_the_same_sites_in_the_perfect_film": 2}}, "rough_addition_to_the_shifts_beside_the_defect_if_it_were_alone,_with_no_background_or_free_carriers,_as_a_point_charge_in_the_film's_calculated_static_permittivity_eV": -0.21, "mean_seconds_for_one_hole_on_16_vCPUs,_with_the_last_two_starting_from_r²SCAN's_orbitals": {"the start in PBEsol": 243, "r²SCAN": 388, "LAK": 534, "HSE06": 3156}, "run_times": ["r²SCAN ground state, with core levels and field gradients, in VASP, 2 runs (180 atoms): 566 to 671 s each on 16 vCPUs (AMD EPYC, Intel Xeon).", "single points with a core hole in r²SCAN, then LAK, then HSE06, in VASP, 4 runs (180 atoms): 3,570 to 4,720 s each on 16 vCPUs (AMD EPYC, Intel Xeon).", "LAK ground state, with core levels and field gradients, in VASP (180 atoms): 962 s on 16 vCPUs (AMD EPYC).", "HSE06 ground state, with core levels and field gradients, in VASP (180 atoms): 3,355 s on 16 vCPUs (Intel Xeon)."]}